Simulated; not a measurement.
{"formula": "CaRh2Sb2", "space_group": "P4/nmm", "property": "relaxed structure and formation energy", "method": {"name": "r²SCAN", "program": "dft", "known_error": "On compounds other than oxides and halides in our tests, it missed measured formation enthalpies by 0.06 eV per atom and volumes by 1.6% on average. Its competing phases and elements may have used any of our builds. Put on one zero, their energies agreed within 0.13 meV per atom in nine of ten, but about one magnetic run in fifty ended in another state."}, "notes": ["A learned potential took the relaxation's first steps, and DFT finished it. No distortion of lower symmetry was looked for, except any that an order of spins or orbitals brings, so the crystal may be unstable against one.", "The values with spin–orbit coupling rest on a further run, with no atom moved and the spins started along c. All the others leave it out.", "The hull is built from a list of measured and predicted phases of these elements, in the same method. Most of those were relaxed by a learned potential and then loosely by DFT, which in a few left the potential's cell as it was.", "In our tests the cohesive energies of 22 transition metals missed by 0.4 eV per atom on average, and a compound carries its elements' errors in proportion.", "The states at the Fermi level are averaged over about 0.1 eV.", "A label such as Rh1 counts that element's sites, in the structure's order.", "The formation energy is relative to fcc Ca, fcc Rh and rhombohedral Sb."], "caution": "Some of these results are doubtful; see the notes after them.", "values": {"formation_energy_eV_per_atom": -0.736, "energy_above_hull_meV_per_atom": 44, "cohesive_energy_eV_per_atom": 4.35, "band_gap_eV": 0.0, "states_at_fermi_level_per_eV_per_atom": 0.51, "unenhanced_sommerfeld_coefficient_mJ_per_K2_per_mol_of_atoms": 1.2, "density_g_per_cm3": 7.63, "volume_Å3_per_atom": 21.29, "magnetic_order": "antiferromagnetic", "kind_of_order_is_decided_in_this_method": false, "net_moment_μB_per_formula_unit": 0.0, "formation_energy_with_spin_orbit_eV_per_atom": -0.731, "band_gap_with_spin_orbit_eV": 0.0, "states_at_fermi_level_with_spin_orbit_per_eV_per_atom": 0.52, "dimensions_of_bonding": 3, "is_polar": false, "nearest_neighbours_Å": {"Rh–Sb": 2.58, "Ca–Sb": 3.4}, "neighbours": {"Ca": "8 Sb (4 at 3.40 and 4 at 3.51 Å) and 8 Rh (4 at 3.44 and 4 at 3.45 Å) [1 more Sb at 3.99 Å]", "Rh1": "4 Sb at 2.63 Å, 4 Rh at 3.17 Å and 4 Ca at 3.44 Å", "Rh2": "5 Sb (1 at 2.58 and 4 at 2.61 Å) and 4 Ca at 3.45 Å", "Sb1": "4 Rh at 2.61 Å, 4 Sb at 3.17 Å and 4 Ca at 3.51 Å [distorted cuboctahedron]", "Sb2": "5 Rh (1 at 2.58 and 4 at 2.63 Å) and 4 Ca at 3.40 Å [1 more Ca at 3.99 Å]"}, "lowest_mixture_of_other_formulas": [{"formula": "Ca4Rh7Sb6", "space_group": "Im-3m", "share_of_atoms": 0.85, "formation_energy_eV_per_atom": -0.829, "structure_is_from": "Alexandria"}, {"formula": "RhSb2", "space_group": "P2_1/c", "share_of_atoms": 0.15, "formation_energy_eV_per_atom": -0.505, "structure_is_from": "the Materials Project"}], "energy_above_that_mixture_meV_per_atom": 44}, "structure": {"origin_choice": 2, "cell": {"a": 4.48, "c": 10.608}, "sites": [["Ca", "2c", 0.25, 0.25, 0.2459], ["Rh", "2a", 0.75, 0.25, 0], ["Rh", "2c", 0.25, 0.25, 0.6266], ["Sb", "2b", 0.75, 0.25, 0.5], ["Sb", "2c", 0.25, 0.25, 0.8697]], "relaxed_in": "r²SCAN", "before_relaxation": {"source": "a calculated one, made by putting other elements into a structure from the Materials Project or the Crystallography Open Database and relaxing it with the learned potential PET-OMat", "space_group": "P4/nmm", "origin_choice": 2, "cell": {"a": 4.482, "c": 10.801}, "sites": [["Ca", "2c", 0.25, 0.25, 0.246], ["Rh", "2a", 0.75, 0.25, 0], ["Rh", "2c", 0.25, 0.25, 0.6291], ["Sb", "2b", 0.75, 0.25, 0.5], ["Sb", "2c", 0.25, 0.25, 0.8684]]}}, "notes_on_the_results": {"notes": ["Another structure of this formula, one built by analogy with a form of CaRh₂P₂, in space group I4/mmm, lies 47 meV per atom above the crystal.", "The magnetic order is undecided, since the lowest states are too close to rank with confidence. DFT often gives a metal weak moments that the real one lacks, so this one's may not be real."]}, "run_times": {"relaxation_and_ground_state": ["The learned potential PET-MAD, first guess at the structure, which DFT may not use (10 atoms): 9 s on 4 vCPUs (AMD EPYC).", "r²SCAN single point, 7 runs: from 10 s (10 atoms, 144 k-points, light settings) to 42 s (20 atoms, 72 k-points, spin-polarised, light settings) on 4 vCPUs (AMD EPYC), summing to 2.8 min.", "r²SCAN single point, 8 runs (spin-polarised): from 11 s (10 atoms, 432 k-points) to 62 s (40 atoms, 54 k-points, light settings) on 16 vCPUs (AMD EPYC), summing to 4.0 min.", "r²SCAN relaxation, 4 runs (spin-polarised): from 17 s (10 atoms, 192 k-points, 6 steps) to 61 s (20 atoms, 256 k-points, 5 steps) on 16 vCPUs (AMD EPYC), summing to 2.4 min.", "r²SCAN single point with band energies (20 atoms, 256 k-points, bands at 75 k-points, spin-polarised): 58 s on 16 vCPUs (AMD EPYC).", "r²SCAN single point with density of states (20 atoms, 50 k-points, 400-point k-mesh for the density of states, spin-polarised): 24 s on 16 vCPUs (AMD EPYC).", "r²SCAN+SOC single point with density of states (20 atoms, 50 k-points, 400-point k-mesh for the density of states): 98 s on 16 vCPUs (AMD EPYC).", "Together these used 2.7 vCPU-hours."]}}